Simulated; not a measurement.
{"formula": "FeCoIrGa", "space_group": "F-43m", "property": "orbital make-up of the electronic states", "method": {"name": "r²SCAN, with Löwdin's projections of the states", "program": "our DFT code", "known_error": "In our tests on 61 crystals, our DFT code and VASP agreed within 0.05 eV on a centre and 1 point on a share nine times in ten, but another choice of orbitals often changes a share by 10 to 60% of itself, and typically moves a centre by 0.1 eV, or by 0.3 for an early metal's d and 0.7 for a metal's p."}, "notes": ["Our DFT code projects the states on free atoms' orbitals, made orthogonal by Löwdin's method, and our own script averages over energy, so counts and shares are approximate.", "A shell's centre is the mean energy of the middle 80% of its filled states, over all its element's atoms, and its marks are the means around their 10% and 90% points. Its count includes its share of the bonds, so a formally empty shell has one too.", "Energies are from the Fermi level, and states are counted down to −12 eV, or −17 for Ga 4s and Ga 4p. A shell may have gaps between its marks, so its centre is a mean and needn't be a level. Weight in a distant band can pull a mark far out, and the centre too.", "Densities of states are of both spins, and are converged to about 5%, except beside narrow peaks and in dips. Those at the Fermi level are averaged over about 0.1 eV, so beside a steep edge they take in its tail.", "The rest of the states lies in shells that aren't named, such as most elements' outer s, or in no orbital, as between the atoms. Most metals' empty p shells aren't projected on, so their neighbours' counts and shares take in part of that weight.", "These states are calculated without spin–orbit coupling, which would split Ir 5d.", "The remaining notes are on the crystal's structure and ground state.", "r²SCAN can give a metal moments that are too large, or that the real one lacks, and can choose the wrong order."], "values": {"filled_shells": {"Fe 3d": {"electrons_per_atom": 6.5, "centre_eV": -3.77, "lower_mark_eV": -5.6, "upper_mark_eV": -1.6}, "Co 3d": {"electrons_per_atom": 7.8, "centre_eV": -2.32, "lower_mark_eV": -4.5, "upper_mark_eV": -0.9}, "Ir 5d": {"electrons_per_atom": 8.1, "centre_eV": -3.44, "lower_mark_eV": -5.8, "upper_mark_eV": -1.3}, "Ga 4s": {"electrons_per_atom": 1.2, "centre_eV": -8.07, "lower_mark_eV": -10.1, "upper_mark_eV": -3.3}, "Ga 4p": {"electrons_per_atom": 2.6, "centre_eV": -4.5, "lower_mark_eV": -7.3, "upper_mark_eV": -1.5}}, "states_at_the_fermi_level_per_eV_per_atom": 0.17, "mean_states_per_eV_per_atom_in_ranges_from_the_fermi_level": {"−1.5 to 0 eV": 0.75, "−0.3 to 0 eV": 0.21, "0 to 0.3 eV": 0.17, "0 to 1.5 eV": 0.77}, "shares_at_the_fermi_level_percent": {"Ir 5d": 31, "Ga 4p": 22, "Co 3d": 17, "Fe 3d": 9, "Ga 4s": 4, "the rest": 17}, "states_at_the_fermi_level_per_eV_per_atom_of_its_element": {"Fe 3d": 0.059, "Co 3d": 0.12, "Ir 5d": 0.21, "Ga 4s": 0.025, "Ga 4p": 0.15}}, "structure": {"cell": {"a": 5.894}, "sites": [["Fe", "4a", 0, 0, 0], ["Co", "4c", 0.25, 0.25, 0.25], ["Ir", "4d", 0.75, 0.75, 0.75], ["Ga", "4b", 0.5, 0.5, 0.5]], "relaxed_in": "r²SCAN", "starting_structure": "a calculated one from the Open Quantum Materials Database"}, "ground_state": {"method": "r²SCAN", "program": "our DFT code", "energy_above_hull_meV_per_atom": 0, "magnetic_order": "ferromagnetic"}, "notes_on_the_results": {"notes": ["Within 1.5 eV of the Fermi level the density of states, per eV and atom and averaged over about 0.1 eV, is highest (2.11) at −1.45 eV. It stays above half of that from −2.38 to −1.23 eV, which reaches beyond those 1.5 eV. Within 1.5 eV of the Fermi level it is lowest (0.16) at +0.05 eV."]}, "run_times": {"this_property": ["Our DFT code, r²SCAN single point with density of states (4 atoms, 10×10×10 k-mesh, 19×19×19 k-mesh for the density of states, spin-polarised): 46 s on 4 vCPUs (AMD EPYC)."]}}